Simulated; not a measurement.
{"material": "amorphous Si₅₀La₃₁Zr₁₉ oxynitride with 39% N", "family": "silicate glasses and oxynitrides", "design": {"base": "Si", "second": "Zr", "second_percent": 19, "third": "La", "third_percent": 31, "fourth": null, "fourth_percent": 0, "nitrogen": 39}, "nominal_atomic_percent": {"La": 12.19, "N": 23.67, "O": 37.02, "Si": 19.65, "Zr": 7.47}, "method": "One cell of this glass, which learned potentials quenched from the melt and DFT then relaxed. One cell's values scatter about the glass's. Springs kept the hot anions from pairing. So fast a quench leaves more disorder than a real glass has, and the composition may really crystallise or unmix. VASP then calculated the cells in r²SCAN+rVV10 at one k-point, without spin. A learned potential proposes how the ions follow a strain or a field, and directions in which it slides are pinned. That can leave one cell's modulus a fifth too high. The moduli are Voigt's averages, an upper bound. Neighbours are counted within 1.32 times the cation's usual distance to its three nearest anions, and their means are over the cations. The mean bond length averages each kind of bond's median. The formation energy is from the elements' crystals and molecules, with no correction. The electrons' responses are plain r²SCAN's. The spectrum is of independent electrons on a finer mesh, with the empty bands raised by HSE06's shift. Tauc's line is fitted where α is 30,000 to 200,000 per cm, and no gap is given where it ends well below the cells' lowest transitions. The index is at 633 nm, from ε∞ in a finite field, with that spectrum's dispersion.", "check_against_measurements": {"summary": "Against measurements on dense films and bulk glasses of oxides and oxynitrides, this method's mean error, and its root-mean-square error in a change, were: density 1% low and 5% (45 cases); Young's modulus 18% low and 21% (29 cases); index 1% high and 3% (34 cases); dielectric constant κ 3% low and 37% (76 cases); Tauc gap 13% low and 23% (31 cases, and 1 with no value). Over amorphous materials of all sorts, they were 1% high and 2% for 50 bond lengths, and 1% high and 13% for 53 coordination numbers. No formation energy or thermal conductivity was compared.", "properties": {"density": {"bar": "met", "least_change_taken_as_resolved": "12%"}, "Young's modulus": {"bar": "missed, with an error in a change of 21% (23% among films), against a bar of 11% and 64% for predicting no change", "least_change_taken_as_resolved": "26%"}, "refractive index": {"bar": "missed, with an error in a change of 4.1% among films, against a bar of 3.5% and 19% for predicting no change", "least_change_taken_as_resolved": "7%"}, "dielectric constant κ": {"bar": "missed, with an error in a change of 37% (45% among films), against a bar of 15% and 90% for predicting no change", "least_change_taken_as_resolved": "57%"}, "Tauc gap": {"bar": "missed, with an error in a change of 23%, against a bar of 9% and 39% for predicting no change", "least_change_taken_as_resolved": "26%"}, "mean bond length": {"bar": "missed, with an error in a change of 2.7% among films, against a bar of 2% and 22% for predicting no change", "least_change_taken_as_resolved": "4%"}, "mean coordination number": {"bar": "missed, with an error in a change of 13% (15% among films), against a bar of 10% and 69% for predicting no change", "least_change_taken_as_resolved": "17%"}}}, "known_limit": "In the comparison with measurements, five of nine films with much La or Zr had a calculated κ of 1.6 to 1.8 times the measured one, though two of LaLuO₃ had a third too little. So a rise in κ that comes from adding either may not be real.", "atoms_in_the_cell": {"La": 12, "N": 24, "O": 38, "Si": 20, "Zr": 8}, "density_g_per_cm3": 4.696, "youngs_modulus_gpa": 117.056, "mean_coordination": 5.6, "mean_bond_length_angstrom": 2.172, "formation_energy_ev_per_atom": -2.576, "static_dielectric_constant": 17.186, "refractive_index": 2.079, "tauc_gap_ev": 3.742, "bulk_modulus_gpa": 91.473, "shear_modulus_gpa": 45.486, "electronic_dielectric_constant": 4.155, "hse06_gap_between_levels_at_gamma_ev": 3.768, "failures": [], "structure_from_the_learned_potential": {"cubic_cell_side_angstrom": 11.173, "positions_angstrom": {"La": [[10.917, 5.641, 1.269], [7.886, 8.595, 10.857], [4.192, 3.106, 1.59], [3.86, 3.127, 5.481], [6.248, 10.325, 4.245], [8.77, 1.24, 1.725], [0.303, 10.964, 10.32], [4.762, 8.122, 7.913], [10.202, 11.086, 5.104], [10.922, 3.793, 6.761], [8.622, 7.215, 6.649], [2.96, 8.085, 2.134]], "N": [[2.367, 7.495, 7.107], [6.755, 3.174, 5.677], [6.942, 6.288, 11.135], [2.322, 10.374, 0.765], [10.174, 2.383, 9.35], [9.421, 7.845, 1.382], [5.939, 0.666, 6.355], [7.125, 6.051, 4.755], [7.763, 3.504, 3.456], [9.28, 3.64, 0.671], [2.616, 9.096, 9.324], [2.232, 4.38, 0.313], [7.599, 1.671, 8.255], [1.675, 4.436, 5.438], [5.374, 3.068, 8.028], [3.313, 1.295, 7.115], [0.513, 1.848, 0.588], [10.799, 4.875, 9.913], [8.847, 6.816, 9.265], [2.935, 6.273, 9.36], [9.963, 1.604, 6.657], [10.132, 7.694, 4.714], [1.258, 6.283, 3.46], [3.486, 10.243, 3.349]], "O": [[2.331, 1.465, 2.534], [1.915, 8.435, 4.59], [5.286, 2.071, 3.675], [0.372, 7.543, 9.263], [5.625, 5.017, 1.857], [1.614, 6.999, 0.546], [3.175, 4.203, 3.36], [9.302, 10.967, 8.733], [2.0, 1.14, 9.496], [7.076, 8.861, 8.652], [1.342, 10.932, 5.125], [7.735, 0.951, 4.015], [2.664, 3.438, 8.693], [6.235, 6.014, 8.512], [9.015, 5.648, 2.628], [3.824, 10.045, 5.935], [5.954, 8.141, 5.896], [10.57, 6.056, 7.419], [0.419, 8.827, 2.637], [9.985, 10.403, 0.803], [4.287, 6.957, 4.213], [4.964, 10.459, 8.275], [6.538, 8.115, 3.356], [5.065, 4.406, 10.523], [10.754, 1.234, 3.069], [4.155, 5.297, 6.543], [0.679, 3.598, 2.822], [4.095, 6.563, 0.532], [4.526, 0.588, 1.288], [7.972, 4.201, 9.547], [8.172, 9.853, 6.136], [6.732, 0.464, 10.674], [6.914, 10.635, 1.866], [5.231, 9.598, 0.029], [9.059, 4.713, 5.795], [4.359, 1.533, 9.872], [9.141, 9.76, 3.184], [6.645, 2.741, 0.765]], "Si": [[7.731, 4.465, 4.934], [1.628, 4.596, 3.749], [7.499, 5.822, 9.566], [2.58, 10.021, 4.789], [10.108, 9.265, 1.969], [5.864, 7.166, 4.572], [9.352, 1.41, 8.198], [1.965, 7.607, 8.747], [2.636, 5.953, 11.001], [6.485, 2.207, 7.051], [6.819, 2.291, 4.176], [0.453, 7.739, 3.966], [9.504, 3.718, 10.18], [5.875, 10.944, 0.71], [5.445, 5.665, 0.386], [3.05, 0.03, 2.033], [3.247, 1.897, 8.662], [10.473, 6.309, 9.011], [4.422, 0.081, 6.924], [0.742, 2.007, 2.236]], "Zr": [[4.396, 4.812, 8.477], [6.316, 2.395, 9.923], [7.366, 10.593, 7.757], [1.132, 3.141, 10.312], [8.572, 7.461, 3.308], [7.688, 4.456, 1.659], [3.547, 10.509, 10.254], [2.674, 6.411, 5.546]]}}, "structure_relaxed_by_dft": {"cubic_cell_side_angstrom": 11.134, "positions_angstrom": {"La": [[10.877, 5.625, 1.262], [7.951, 8.633, 10.756], [4.209, 3.079, 1.585], [3.783, 3.051, 5.451], [6.102, 10.317, 4.201], [8.734, 1.155, 1.738], [0.273, 11.052, 10.143], [4.745, 8.11, 7.924], [10.126, 11.011, 5.07], [10.866, 3.766, 6.751], [8.528, 7.172, 6.654], [2.936, 8.064, 2.122]], "N": [[2.334, 7.465, 7.08], [6.642, 3.176, 5.697], [6.96, 6.294, 11.101], [2.321, 10.336, 0.78], [10.085, 2.282, 9.344], [9.411, 7.808, 1.376], [5.858, 0.653, 6.312], [7.08, 6.044, 4.755], [7.741, 3.491, 3.513], [9.282, 3.677, 0.68], [2.564, 9.118, 9.252], [2.298, 4.359, 0.293], [7.51, 1.673, 8.219], [1.659, 4.384, 5.413], [5.151, 2.912, 8.04], [3.23, 1.253, 7.121], [0.517, 1.856, 0.544], [10.804, 4.795, 9.801], [8.852, 6.768, 9.232], [2.983, 6.295, 9.321], [9.888, 1.594, 6.616], [10.076, 7.716, 4.674], [1.232, 6.253, 3.439], [3.482, 10.22, 3.377]], "O": [[2.332, 1.473, 2.524], [1.902, 8.394, 4.581], [5.242, 2.045, 3.672], [0.383, 7.491, 9.262], [5.643, 4.999, 1.871], [1.628, 6.962, 0.54], [3.162, 4.181, 3.329], [9.207, 10.893, 8.653], [2.135, 1.211, 9.507], [7.06, 8.791, 8.574], [1.307, 10.883, 5.13], [7.667, 0.927, 4.005], [2.695, 3.487, 8.64], [6.26, 5.948, 8.453], [8.993, 5.639, 2.666], [3.772, 9.965, 5.946], [5.883, 8.116, 5.891], [10.559, 6.061, 7.355], [0.459, 8.803, 2.601], [9.984, 10.323, 0.674], [4.253, 6.936, 4.17], [4.957, 10.438, 8.265], [6.496, 8.111, 3.354], [5.104, 4.406, 10.49], [10.723, 1.22, 3.034], [4.16, 5.297, 6.514], [0.67, 3.588, 2.78], [4.12, 6.561, 0.542], [4.557, 0.564, 1.349], [7.955, 4.16, 9.524], [8.103, 9.808, 6.067], [6.79, 0.446, 10.664], [6.907, 10.504, 1.84], [5.192, 9.573, 11.097], [8.946, 4.7, 5.892], [4.41, 1.582, 10.001], [9.173, 9.825, 3.087], [6.669, 2.692, 0.834]], "Si": [[7.65, 4.456, 4.975], [1.614, 4.575, 3.722], [7.499, 5.795, 9.548], [2.544, 9.969, 4.792], [10.129, 9.241, 1.9], [5.821, 7.147, 4.559], [9.251, 1.395, 8.142], [1.95, 7.612, 8.715], [2.679, 5.944, 10.961], [6.364, 2.176, 7.044], [6.773, 2.283, 4.195], [0.445, 7.716, 3.941], [9.5, 3.669, 10.147], [5.865, 10.869, 0.695], [5.475, 5.663, 0.402], [3.05, 0.032, 2.043], [3.472, 2.008, 8.615], [10.462, 6.261, 8.955], [4.348, 0.062, 6.912], [0.743, 2.001, 2.192]], "Zr": [[4.371, 4.848, 8.442], [6.342, 2.381, 9.956], [7.292, 10.546, 7.685], [1.217, 3.146, 10.25], [8.535, 7.474, 3.284], [7.694, 4.43, 1.71], [3.474, 10.531, 10.217], [2.659, 6.381, 5.528]]}}, "run_times": ["melt and quench on the learned potential PET-MAD-S 1.6 (with VASP's single points, to correct its pressure), 6 runs (99 to 102 atoms): 6,802 to 8,093 s each on 4 vCPUs (AMD EPYC).", "r²SCAN+rVV10 relaxation in VASP, 6 runs (99 to 102 atoms): 536 to 2,430 s each on 16 vCPUs (AMD EPYC, Intel Xeon).", "r²SCAN response to a field in VASP, 4 runs (99 to 102 atoms): 3,069 to 4,189 s each on 16 vCPUs (AMD EPYC).", "r²SCAN+rVV10 force constants in VASP, 4 runs (99 to 102 atoms): 685 to 1,166 s each on 16 vCPUs (AMD EPYC).", "r²SCAN+rVV10 elastic constants in VASP, 6 runs (99 to 102 atoms): 1,191 to 1,604 s each on 16 vCPUs (AMD EPYC).", "HSE06 levels in VASP, 4 runs (99 to 102 atoms): 311 to 809 s each on 16 vCPUs (AMD EPYC).", "r²SCAN optical spectrum in VASP, 4 runs (99 to 102 atoms): 1,059 to 1,163 s each on 16 vCPUs (AMD EPYC)."]}